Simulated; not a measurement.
{"formula": "La3Co4Sn4", "space_group": "I-43m", "property": "relaxed structure and formation energy", "method": {"name": "r²SCAN", "program": "dft", "known_error": "On magnetic metals in our tests, it missed measured formation enthalpies by 0.08 eV per atom and volumes by 2% on average. Its competing phases and elements may have used any of our builds. Put on one zero, their energies agreed within 0.13 meV per atom in nine of ten, but about one magnetic run in fifty ended in another state."}, "notes": ["A learned potential took the relaxation's first steps, and DFT finished it. No distortion of lower symmetry was looked for, except any that an order of spins or orbitals brings, so the crystal may be unstable against one.", "The values with spin–orbit coupling rest on a further run, with no atom moved and the spins started along c. All the others leave it out.", "The hull is built from a list of measured and predicted phases of these elements, in the same method. Most of those were relaxed by a learned potential and then loosely by DFT, which in a few left the potential's cell as it was.", "In our tests the cohesive energies of 22 transition metals missed by 0.4 eV per atom on average, and a compound carries its elements' errors in proportion.", "The states at the Fermi level are averaged over about 0.1 eV.", "The formation energy is relative to double hcp La, ferromagnetic fcc Co (lower in r²SCAN than its usual form) and grey Sn.", "Our list of phases has no other structure of this formula, so none was compared.", "r²SCAN puts the magnetic metals Cr, Fe and Co too low in energy beside many of their compounds, so one that has been made can seem unstable, most of all where that element is among its competing phases. In our tests, the formation energies of CoSb, Co₂P, Zr₂Co, HfCo₂, FeGe, FeSi and Cr₃Si lay about 0.1 to 0.2 eV per atom above measured ones, but those of Pt's alloys with Cr or Fe (CrPt₃, FePt, FePt₃ and Fe₃Pt) lay about as far below. r²SCAN puts grey tin, the reference for Sn, about 0.1 eV per atom too far below white tin, the metal (against the real difference in Mehl et al., arXiv:2010.07168). So a metal's formation energy can be about 0.1 eV too high for each Sn atom, as our fit to measured intermetallics also finds, with a wide scatter. That changes its energy above the hull only where elemental Sn is a competing phase.", "r²SCAN can give a metal moments that are too large, or that the real one lacks, and can choose the wrong order."], "caution": "Some of these results are doubtful; see the notes after them.", "values": {"formation_energy_eV_per_atom": -0.378, "energy_above_hull_meV_per_atom": 170, "cohesive_energy_eV_per_atom": 4.35, "band_gap_eV": 0.0, "states_at_fermi_level_per_eV_per_atom": 0.43, "unenhanced_sommerfeld_coefficient_mJ_per_K2_per_mol_of_atoms": 1.01, "density_g_per_cm3": 7.65, "volume_Å3_per_atom": 22.25, "magnetic_order": "antiferromagnetic", "kind_of_order_is_decided_in_this_method": false, "net_moment_μB_per_formula_unit": 0.0, "formation_energy_with_spin_orbit_eV_per_atom": -0.379, "band_gap_with_spin_orbit_eV": 0.0, "states_at_fermi_level_with_spin_orbit_per_eV_per_atom": 0.43, "dimensions_of_bonding": 3, "is_polar": false, "nearest_neighbours_Å": {"Co–Sn": 2.52, "La–Sn": 3.25}, "neighbours": {"La": "8 Sn (4 at 3.25 and 4 at 3.71 Å), 4 Co at 3.29 Å and 4 La at 3.94 Å", "Co": "4 Sn (1 at 2.52 and 3 at 2.65 Å), 3 Co at 2.60 Å and 3 La at 3.29 Å", "Sn": "4 Co (1 at 2.52 and 3 at 2.65 Å) and 6 La (3 at 3.25 and 3 at 3.71 Å)"}, "lowest_mixture_of_other_formulas": [{"formula": "La3Sn4", "space_group": "Cmcm", "share_of_atoms": 0.636, "formation_energy_eV_per_atom": -0.861, "structure_is_from": "the Materials Project"}, {"formula": "Co", "share_of_atoms": 0.364}], "energy_above_that_mixture_meV_per_atom": 170}, "structure": {"cell": {"a": 7.881}, "sites": [["La", "6b", 0, 0.5, 0.5], ["Co", "8c", 0.1166, 0.1166, 0.1166], ["Sn", "8c", 0.3014, 0.3014, 0.3014]], "relaxed_in": "r²SCAN", "before_relaxation": {"source": "a calculated one from the Alexandria database", "space_group": "I-43m", "cell": {"a": 7.82}, "sites": [["La", "6b", 0, 0.5, 0.5], ["Co", "8c", 0.1152, 0.1152, 0.1152], ["Sn", "8c", 0.3003, 0.3003, 0.3003]]}}, "notes_on_the_results": {"notes": ["The magnetic order is undecided, since the lowest states are too close to rank with confidence.", "In its magnetic order, a distortion strains the crystal by up to 0.5% and shifts atoms by up to 0.05 Å, which is averaged out in the structure that is given."]}, "run_times": {"relaxation_and_ground_state": ["The learned potential PET-OMat, first guess at the structure, which DFT may not use (11 atoms): 6 s on 4 vCPUs (Intel Xeon).", "r²SCAN single point, 5 runs (11 atoms): from 21 s (6×6×6 k-mesh, light settings) to 87 s (8×8×8 k-mesh, spin-polarised) on 4 vCPUs (Intel Xeon), summing to 3.9 min.", "r²SCAN single point, 10 runs (spin-polarised): from 10 s (22 atoms, 108 k-points, light settings) to 2.0 min (22 atoms, 256 k-points) on 16 vCPUs, summing to 6.6 min.", "r²SCAN relaxation, 4 runs (spin-polarised): from 21 s (11 atoms, 6×6×6 k-mesh, 5 steps) to 3.8 min (22 atoms, 256 k-points, 6 steps) on 16 vCPUs, summing to 6.0 min.", "r²SCAN single point with band energies (22 atoms, 256 k-points, bands at 58 k-points, spin-polarised): 3.7 min on 16 vCPUs (Intel Xeon).", "r²SCAN single point with density of states (22 atoms, 36 k-points, 288-point k-mesh for the density of states, spin-polarised): 21 s on 16 vCPUs (AMD EPYC).", "r²SCAN+SOC single point with density of states (22 atoms, 36 k-points, 288-point k-mesh for the density of states): 2.5 min on 16 vCPUs (AMD EPYC).", "Together these used 5.3 vCPU-hours."]}}